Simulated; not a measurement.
{"formula": "BaCd2F6", "space_group": "P-31m", "property": "band gap", "method": {"name": "HSE06, without phonons or spin–orbit coupling, but for the values that name the coupling", "program": "dft"}, "notes": ["HSE06's band edges were sought on its k-mesh, at points where the ground state's bands lie at or near their edges, and where its own levels pointed to a narrower gap. So a place that symmetry doesn't fix is usually taken from those bands, and is only rough.", "Coordinates of k are in the reciprocal axes of the conventional cell."], "values": {"band_gap_eV": 6.23, "gap_type": "indirect", "valence_top_at": "near k = (0.67, −0.33, 0.1)", "conduction_bottom_at": "Γ", "least_direct_gap_eV": 6.42, "least_direct_gap_at": "Γ", "band_gap_with_spin_orbit_eV": 6.22}, "structure": {"cell": {"a": 5.864, "c": 5.508}, "sites": [["Ba", "1a", 0, 0, 0], ["Cd", "2d", "1/3", "2/3", 0.5], ["F", "6k", 0.359, 0, 0.2826]], "relaxed_in": "r²SCAN", "starting_structure": "a calculated one from the Alexandria database"}, "ground_state": {"method": "r²SCAN", "program": "dft", "energy_above_hull_meV_per_atom": 64, "band_gap_eV": 4.85, "magnetic_order": "none"}, "notes_on_the_results": {"notes": ["The gap with spin–orbit coupling is HSE06's, less the 0.01 eV that the coupling takes from the gap in r²SCAN on this structure."], "on_the_method": {"known_error": "In our tests on 19 halides to which it gave over 6 eV, HSE06 was 2 eV narrower than the measured gap on average."}}, "run_times": {"this_property": ["HSE06 single point with band energies (9 atoms, 4×4×4 k-mesh, bands at 1 k-point): 8 s on 16 vCPUs (AMD EPYC).", "r²SCAN+SOC single point with band energies (9 atoms, 4×4×4 k-mesh, with a search for the band edges over many further k-points): 11 s on 16 vCPUs (Intel Xeon).", "Together these used 5.1 vCPU-minutes.", "Of these, the runs added for a study of the band edges with spin–orbit coupling (methods run: r²SCAN+SOC) used 2.9 vCPU-minutes.", "A calculation may also rest on runs that weren't added for it."]}}